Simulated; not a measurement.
{"formula": "Mn2InO5", "space_group": "Pbam", "property": "electric field gradients and quadrupole couplings", "method": {"name": "r²SCAN+U (U = 1.7 eV on Mn)", "program": "dft", "known_error": "In our tests on 74 crystals, none a known magnet or with a U, 83 quadrupole couplings lay typically 10% from the measured ones, but small ones can be far off, and in four salts with nearly degenerate d orbitals Fe's Mössbauer splittings were mostly 1.6 to 3 times too large."}, "notes": ["The gradients are for atoms at rest. Vzz is the tensor's principal value of largest size. A coupling is the size of eQVzz/h, for the isotope's tabulated quadrupole moment Q (Stone, IAEA, INDC(NDS)-0833, 2021). A site's number counts its element's sites in the structure's order.", "Spin–orbit coupling is left out, which can move the gradients at and beside In. In our tests it moved some heavy elements' by next to nothing, and Bi's in Bi₂Se₃ by over half.", "The gradients are those of the magnetic state, whose order, uneven filling of the orbitals or slight distortion can give a site a gradient or an asymmetry that the structure's symmetry forbids. Where it makes a site's atoms differ, the largest is given. An NQR line leaves out the hyperfine field of that order, which would split it.", "The remaining notes are on the crystal's structure and ground state.", "In our tests on oxides, the gap in r²SCAN with a U missed measured ones by 0.5 eV on average, and was about as often too wide as too narrow.", "r²SCAN+U can choose the wrong magnetic order, or give one to a crystal that really has none."], "caution": "The crystal's structure or ground state is in some doubt; see the notes after the results.", "values": {"sites": {"Mn1": {"Vzz_1e21_V_per_m2": -2.62, "asymmetry": 0.69, "isotope": "55Mn", "quadrupole_coupling_size_MHz": 20.9, "highest_NQR_line_MHz": 5.82}, "Mn2": {"Vzz_1e21_V_per_m2": 1.35, "asymmetry": 0.79, "isotope": "55Mn", "quadrupole_coupling_size_MHz": 10.8, "highest_NQR_line_MHz": 2.95}, "In": {"Vzz_1e21_V_per_m2": 8.58, "asymmetry": 0.75, "Vzz_axis": "at 64° to its shortest bond (to O)", "isotope": "115In", "quadrupole_coupling_size_MHz": 160, "highest_NQR_line_MHz": 25.5}, "O1": {"Vzz_1e21_V_per_m2": -2.91, "asymmetry": 0.8, "isotope": "17O", "quadrupole_coupling_size_MHz": 1.8, "highest_NQR_line_MHz": 0.493}, "O2": {"Vzz_1e21_V_per_m2": -7.54, "asymmetry": 0.04, "isotope": "17O", "quadrupole_coupling_size_MHz": 4.67, "highest_NQR_line_MHz": 1.4}, "O3": {"Vzz_1e21_V_per_m2": -2.78, "asymmetry": 0.24, "isotope": "17O", "quadrupole_coupling_size_MHz": 1.72, "highest_NQR_line_MHz": 0.511}, "O4": {"Vzz_1e21_V_per_m2": -7.59, "asymmetry": 0.28, "isotope": "17O", "quadrupole_coupling_size_MHz": 4.7, "highest_NQR_line_MHz": 1.39}}}, "structure": {"cell": {"a": 7.627, "b": 8.02, "c": 5.62}, "sites": [["Mn", "4e", 0, 0, 0.2437], ["Mn", "4g", 0.1044, 0.3434, 0], ["In", "4h", 0.1537, 0.6469, 0.5], ["O", "4f", 0, 0.5, 0.2369], ["O", "4g", 0.1294, 0.9014, 0], ["O", "4h", 0.1432, 0.9174, 0.5], ["O", "8i", 0.1398, 0.1919, 0.2501]], "relaxed_in": "r²SCAN+U (U = 1.7 eV on Mn)", "starting_structure": "a calculated one from the Materials Project"}, "ground_state": {"method": "r²SCAN+U", "program": "dft", "energy_above_hull_meV_per_atom": 6, "magnetic_order": "antiferromagnetic"}, "notes_on_the_results": {"notes": ["By Löwdin's projections, In's p orbital along the axis of Vzz holds 0.38 electrons, and the two across it 0.40 each on average. These counts move charge from anions to cations, so they compare only between sites with like neighbours, and to about 0.03 electron. In our tests an imbalance of under 0.2 electron followed the gradient poorly.", "The remaining notes are on the crystal's structure and ground state.", "The electrons with a U may settle in several states, and this is the lowest that a search found in this cell."]}, "run_times": {"this_property": ["r²SCAN+U single point with electric field gradients (32 atoms, 120 k-points, spin-polarised): 69 s on 16 vCPUs (AMD EPYC).", "r²SCAN+U single point (32 atoms, 120 k-points, spin-polarised): 65 s on 16 vCPUs (AMD EPYC).", "Together these used 36 vCPU-minutes."]}}